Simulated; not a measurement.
{"formula": "Zr3Cu4Si6", "space_group": "I4/mmm", "property": "electric field gradients and quadrupole couplings", "method": {"name": "r²SCAN", "program": "dft", "known_error": "In our tests on 74 crystals, 83 quadrupole couplings of various elements lay typically 10% from the measured ones, and within 25% four times in five, though small ones can be far off."}, "notes": ["The gradients are for atoms at rest. Vzz is the tensor's principal value of largest size. A coupling is the size of eQVzz/h, for the isotope's tabulated quadrupole moment Q (Stone, IAEA, INDC(NDS)-0833, 2021). A site's number counts its element's sites in the structure's order."], "caution": "Some of these results are doubtful; see the notes after them.", "values": {"sites": {"Zr1": {"Vzz_1e21_V_per_m2": 2.28, "asymmetry": 0.0, "isotope": "91Zr", "quadrupole_coupling_size_MHz": 9.68, "highest_NQR_line_MHz": 2.9}, "Zr2": {"Vzz_1e21_V_per_m2": 0.5, "asymmetry": 0.0, "isotope": "91Zr", "quadrupole_coupling_size_MHz": 2.11, "highest_NQR_line_MHz": 0.633}, "Cu": {"Vzz_1e21_V_per_m2": -0.97, "asymmetry": 0.19, "Vzz_axis": "at right angles to c", "isotope": "63Cu", "quadrupole_coupling_size_MHz": 5.15, "highest_NQR_line_MHz": 2.59}, "Si1": {"Vzz_1e21_V_per_m2": -4.76, "asymmetry": 0.0}, "Si2": {"Vzz_1e21_V_per_m2": 3.65, "asymmetry": 0.0}, "Si3": {"Vzz_1e21_V_per_m2": 1.31, "asymmetry": 0.0}}}, "structure": {"cell": {"a": 3.713, "c": 28.19}, "sites": [["Zr", "2a", 0, 0, 0], ["Zr", "4e", 0, 0, 0.3256], ["Cu", "8g", 0, 0.5, 0.0899], ["Si", "4d", 0, 0.5, 0.25], ["Si", "4e", 0, 0, 0.1446], ["Si", "4e", 0, 0, 0.4591]], "relaxed_in": "r²SCAN", "starting_structure": "a measured one from the Crystallography Open Database"}, "ground_state": {"method": "r²SCAN", "program": "dft", "energy_above_hull_meV_per_atom": 0, "magnetic_order": "none"}, "notes_on_the_results": {"notes": ["At Cu, a coarser mesh of k-points changes the gradient by 8%.", "By Löwdin's projections, Cu's d orbitals hold 9.68 electrons, and dxy + dx²−y² − (dxz + dyz)/2 − dz² is −0.03, with z along the axis of Vzz. These counts move charge from anions to cations, so they compare only between sites with like neighbours, and to about 0.03 electron. A positive imbalance makes Vzz more positive, but uneven p orbitals, which aren't counted, often outweigh it.", "At Zr1, Zr2, Si1, Si2 and Si3, a coarser mesh of k-points may change the gradient by up to a quarter, or by 0.04 × 10²¹ V/m² where it is small."]}, "run_times": {"this_property": ["r²SCAN single point with electric field gradients (13 atoms, 1,152 k-points): 9 s on 16 vCPUs (AMD EPYC).", "r²SCAN single point with electric field gradients (13 atoms, 484 k-points): 13 s on 4 vCPUs (AMD EPYC).", "r²SCAN single point (13 atoms, 484 k-points): 19 s on 4 vCPUs (AMD EPYC).", "Together these used 4.5 vCPU-minutes."]}}